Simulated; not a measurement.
{"formula": "Nb3MnRh4", "space_group": "Pmma", "property": "altermagnetism and spin splitting", "method": {"name": "r²SCAN", "program": "dft", "known_error": "Its classing of a given order agreed with a second analysis for all 137 antiferromagnets in our tests, so it is as sure as the calculated order and structure."}, "notes": ["The remaining notes are on the crystal's structure and ground state.", "r²SCAN can give a metal moments that are too large, or that the real one lacks, and can choose the wrong order."], "structure": {"cell": {"a": 9.022, "b": 5.67, "c": 4.765}, "sites": [["Nb", "2a", 0, 0, 0], ["Nb", "2e", 0.25, 0, 0.3885], ["Nb", "2f", 0.25, 0.5, 0.3601], ["Mn", "2b", 0, 0.5, 0], ["Rh", "4h", 0, 0.2545, 0.5], ["Rh", "4k", 0.25, 0.2564, 0.8715]], "relaxed_in": "r²SCAN", "starting_structure": "a calculated one from the Alexandria database"}, "values": {"is_altermagnet": false, "largest_spin_moment_within_a_sphere_μB": 3.79, "best_other_order_less_best_altermagnet_meV_per_magnetic_atom": -48}, "ground_state": {"method": "r²SCAN", "program": "dft", "energy_above_hull_meV_per_atom": 18, "magnetic_order": "antiferromagnetic"}, "notes_on_the_results": {"notes": ["In the calculated order, spins are parallel out to 4.51 Å, and opposed in all of the Mn–Mn pairs at 4.76 Å and in none at 5.67 Å. The real crystal's pattern can be another.", "It isn't an altermagnet, since a translation takes one spin's atoms to the other's, which makes the two spins' bands the same at every k-point. Of the orders that were searched, the best altermagnet lies 48 meV per Mn higher. That compares the best order of each sort on the structure and k-points of the search's rougher runs, and so leaves out what each gains by relaxing."]}}